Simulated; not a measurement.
{"formula": "BaFe2(PO4)2", "space_group": "P1", "property": "lattice thermal conductivity", "of": {"temperature_K": 300}, "method": {"name": "the phonons' Boltzmann equation with three-phonon, four-phonon and isotope scattering but none by spins, and wave-like tunnelling between branches, on forces from r²SCAN+U", "program": "The DFT code, phono3py 4.13 and FourPhonon 1.3, with our own scripts for the force constants", "known_error": "In our test of r²SCAN near 300 K on 44 crystals that are bonded in three dimensions, it lay typically 13% above single crystals' measured values and 50% above polycrystals', and one in ten was off by a factor of 2. None of those was a metal or a magnet, or held hydrogen."}, "notes": ["The crystal is taken as perfectly ordered, and any mixing of its elements on one kind of site, as in a solid solution, would usually lower the conductivity, and greatly if their masses differ widely.", "The conductivity is a mean over directions, for the perfect lattice as it is at 0 K, whether or not that survives to this temperature.", "The force constants were fitted to the forces in 142 randomly displaced supercells, with Born charges found by perturbation theory with PBEsol+U, on the crystal as relaxed in that, with a U of 3.5 eV on Fe.", "The forces are those of the antiferromagnetic state that was calculated, at 0 K. Heat that the spins carry is left out, and so is their scattering of phonons. That scattering would lower the lattice's part, above all where the spins are disordered. In our test at 300 K, MnF₂, MnO and MnTe, and NiO and Fe₂O₃ with a U, came out at 0.7 to 1.4 times their measured conductivities, but Cr₂O₃ at 3.4 times.", "The strongest bonds set the cubic forces' share, which says little of a loosely held atom.", "The carriers' medians are weighted by the heat that each mode carries, and that of the free path needn't be the product of the other two. These medians follow whichever modes still carry the heat, so more scattering can raise them.", "The carriers' speed along a direction is only its part that way, and the figures that name no direction are of the mean.", "Branches are counted from the lowest at each wavevector.", "The phonons' mesh has 605 wavevectors, and a listed mode's share of the heat is that of all its equivalent wavevectors together. The modes nearest Γ also stand for the longer waves that the mesh misses, so their shares, and those of the lowest frequencies, depend on the mesh.", "Tunnelling between branches is in the conductivity, and is left out of the shares of the heat and of the medians.", "The heat capacity and the diffusivity too are the vibrations' alone.", "Wavevectors q are in the reciprocal axes of the conventional cell.", "The remaining notes are on the crystal's structure and ground state.", "In our tests on oxides, the gap in r²SCAN with a U missed measured ones by 0.5 eV on average, and was about as often too wide as too narrow.", "r²SCAN+U can choose the wrong magnetic order, or give one to a crystal that really has none.", "With a U, an order of the d orbitals can distort a crystal far more than it really does."], "caution": "Some of these results are doubtful; see the notes after them.", "values": {"conductivity_W_per_m_K": 2.9, "conductivity_by_axis_W_per_m_K": {"a": 3.5, "b": 3.7, "c": 1.8}, "principal_conductivities_W_per_m_K": [1.5, 3.5, 3.8], "isotopically_pure_conductivity_W_per_m_K": 2.9, "conductivity_in_100_nm_grains_W_per_m_K": 2.4, "conductivity_by_axis_within_one_100_nm_grain_W_per_m_K": {"a": 2.8, "b": 3.0, "c": 1.5}, "frequency_below_which_heat_is_carried_in_100_nm_grains_cm-1": {"50%": 81, "90%": 278}, "percent_of_heat_by_the_lowest_three_branches_in_100_nm_grains": 53, "lattice_thermal_diffusivity_mm2_per_s": 1.3, "isochoric_heat_capacity_MJ_per_m3_K": 2.32, "heat_carriers": {"median_free_path_nm": 12, "median_speed_km_per_s": 2.6, "median_lifetime_ps": 4.8, "percent_of_heat_capacity_that_carries_half_the_heat": 1.5}, "heat_carriers_along_the_best_direction": {"median_speed_km_per_s": 2.1, "median_lifetime_ps": 4.4, "percent_of_heat_capacity_that_carries_half_the_heat": 1.0}, "heat_carriers_along_the_worst_direction": {"median_speed_km_per_s": 1.7, "median_lifetime_ps": 7.5, "percent_of_heat_capacity_that_carries_half_the_heat": 0.32}, "frequency_below_which_heat_is_carried_cm-1": {"50%": 61, "90%": 253}, "percent_of_heat_by_frequency_cm-1": {"0 to 50": 40, "50 to 100": 25, "100 to 150": 14, "150 to 200": 7, "200 to 250": 3, "250 to 300": 3, "300 to 350": 2, "over 350": 5}, "percent_of_heat_by_branch": {"1": 20, "2": 18, "3": 23, "4": 3, "5": 5, "6": 9, "7 to 39": 22}, "modes_that_carry_the_most_heat": [{"branch": 3, "at": "q = (0, 1/11, 0)", "equivalent_wavevectors": 2, "frequency_cm-1": 46, "speed_km_per_s": 5.9, "lifetime_ps": 19, "percent_of_heat": 3.4}, {"branch": 3, "at": "q = (1/11, 0, 0)", "equivalent_wavevectors": 2, "frequency_cm-1": 44, "speed_km_per_s": 5.7, "lifetime_ps": 18, "percent_of_heat": 3.2}, {"branch": 3, "at": "q = (0, 0, 1/5)", "equivalent_wavevectors": 2, "frequency_cm-1": 35, "speed_km_per_s": 4.0, "lifetime_ps": 20, "percent_of_heat": 2.2}, {"branch": 3, "at": "q = (1/11, 1/11, 0)", "equivalent_wavevectors": 2, "frequency_cm-1": 46, "speed_km_per_s": 5.6, "lifetime_ps": 12, "percent_of_heat": 2.1}, {"branch": 3, "at": "q = (1/11, 1/11, 1/5)", "equivalent_wavevectors": 2, "frequency_cm-1": 50, "speed_km_per_s": 5.1, "lifetime_ps": 11, "percent_of_heat": 1.8}, {"branch": 2, "at": "q = (1/11, 1/11, 0)", "equivalent_wavevectors": 2, "frequency_cm-1": 24, "speed_km_per_s": 3.1, "lifetime_ps": 28, "percent_of_heat": 1.5}, {"branch": 1, "at": "q = (1/11, 1/11, 0)", "equivalent_wavevectors": 2, "frequency_cm-1": 20, "speed_km_per_s": 2.8, "lifetime_ps": 33, "percent_of_heat": 1.4}, {"branch": 2, "at": "q = (1/11, 0, 0)", "equivalent_wavevectors": 2, "frequency_cm-1": 26, "speed_km_per_s": 3.5, "lifetime_ps": 20, "percent_of_heat": 1.3}], "heat_capacity_weighted_anharmonic_linewidth_percent_of_frequency": 2.5, "cubic_forces_at_classical_thermal_displacements_percent_of_harmonic": 14, "four_phonon_percent_of_heat_carrying_phonons_scattering": 7, "tunnelling_percent_of_conductivity": 10}, "structure": {"cell": {"a": 4.882, "b": 4.886, "c": 8.27, "alpha": 73.25, "beta": 73.7, "gamma": 60.16}, "sites": [["Ba", "1a", 0, 0, 0], ["Fe", "1a", 0.1728, 0.1665, 0.4898], ["Fe", "1a", 0.8265, 0.8405, 0.5106], ["P", "1a", 0.4232, 0.4301, 0.7279], ["P", "1a", 0.5822, 0.5793, 0.2728], ["O", "1a", 0.1552, 0.4438, 0.6528], ["O", "1a", 0.2579, 0.853, 0.3394], ["O", "1a", 0.3497, 0.3614, 0.9215], ["O", "1a", 0.4347, 0.7568, 0.6679], ["O", "1a", 0.5769, 0.2495, 0.3419], ["O", "1a", 0.6369, 0.6411, 0.0791], ["O", "1a", 0.7536, 0.1609, 0.665], ["O", "1a", 0.8579, 0.5733, 0.3352]], "relaxed_in": "r²SCAN+U (U = 2.5 eV on Fe)", "starting_structure": "a calculated one from the Materials Project"}, "ground_state": {"method": "r²SCAN+U", "program": "dft", "energy_above_hull_meV_per_atom": 0, "magnetic_order": "antiferromagnetic"}, "notes_on_the_results": {"notes": ["Those differ slightly, which adds to the error of any difference between the runs, and can by itself fail a check.", "The direction of the lowest principal value lies 3° from the normal to a and b.", "The conductivity would be 8% higher without four-phonon scattering, and 1% lower in the relaxation-time approximation.", "Our own correction for the longest sound waves, which phono3py's mesh samples poorly, gives 12% of the conductivity.", "The grains' walls are taken to scatter every phonon. The conductivity in grains includes 0.31 W/(m K) of tunnelling, which was calculated again with the walls' scattering added to the modes' widths. The values by axis within one grain include tunnelling.", "Tunnelling isn't calculated again for the mean values without four-phonon scattering and with one isotope of each element, but is held at 0.30 W/(m K).", "By the fitted force constants, the lowest optical mode at Γ is 84 cm⁻¹, with 66% of its kinetic energy on Ba, 17% on Fe and 13% on O; and the lowest mode of the waves that double the cell, at q = (0, 0, 1/2), is 54 cm⁻¹, with 76% of its kinetic energy on Ba and 13% on O. A mode can be low because its atoms are heavy, so these shares needn't show which atom is held most loosely.", "A separate calculation of its harmonic spectrum, by frozen waves, found no imaginary mode at its own wavevectors.", "The remaining notes are on the crystal's structure and ground state.", "The crystal's relaxation began in space group P-1 with 13 atoms in the primitive cell, and didn't keep that symmetry."]}, "run_times": {"this_property": ["Drawing of randomly displaced supercells: 5 s on 4 vCPUs (AMD EPYC).", "r²SCAN+U single point, 143 runs (spin-polarised): from 27 s (78 atoms, 3 k-points) to 5.8 min (104 atoms, 4 k-points) on 16 vCPUs, summing to 3.7 h.", "r²SCAN+U single point, 3 runs (spin-polarised): from 12 min (78 atoms, 4 k-points) to 27 min (130 atoms, 2 k-points) on 16 vCPUs (AMD EPYC), summing to 56 min.", "PBEsol+U single point, 2 runs (26 atoms, 36 k-points, spin-polarised): 13 to 26 s each on 16 vCPUs (AMD EPYC).", "PBEsol+U search for the lowest filling of the orbitals (26 atoms, 12 k-points, spin-polarised, light settings): 44 s on 4 vCPUs (AMD EPYC).", "PBEsol+U relaxation, 2 runs (26 atoms, spin-polarised): 34 s (36 k-points, 8 steps) and 61 s (128 k-points, 2 steps) on 16 vCPUs (AMD EPYC).", "PBEsol+U single point with band energies, 2 runs (26 atoms, 128 k-points, spin-polarised): 47 s (bands at 32 k-points) and 93 s (bands at 136 k-points) on 16 vCPUs (AMD EPYC).", "PBEsol+U DFPT permittivity and Born charges with their ground state (26 atoms, 54 k-points, 96-point k-mesh for the field's response in a reduced basis, spin-polarised): 5.4 min on 16 vCPUs (AMD EPYC).", "phono3py and FourPhonon, phonon Boltzmann transport with three-phonon scattering and randomly sampled four-phonon processes, after a fit of force constants to given forces (13 atoms, 605 three-phonon q-points): 25 min on 16 vCPUs (AMD EPYC).", "Together these used 83 vCPU-hours."]}}